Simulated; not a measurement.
{"formula": "MnGa", "space_group": "I4_1/amd", "property": "plasma frequency and Fermi velocity", "method": {"name": "r²SCAN", "program": "The DFT code and BoltzTraP2 26.3.1", "known_error": "In our tests on 28 metals, its plasma frequencies missed the measured ones by 13% in the median and were mostly too high, most of all in the magnets Fe and FeSn, at 1.7 and 2.6 times the measured."}, "notes": ["BoltzTraP2 interpolated the bands from 330 irreducible k-points. The sums over the Fermi surface are at 300 K, without spin–orbit coupling. The plasma frequency is Drude's, unscreened. All electrons are taken to have one mean free path λ, which isn't calculated. Correlations that make electrons heavier are left out.", "These are the figures of the magnetic order that is given, and can change much with that order.", "The remaining notes are on the crystal's structure and ground state.", "r²SCAN can give a metal moments that are too large, or that the real one lacks, and can choose the wrong order.", "r²SCAN's large moments on Mn made several metals' volumes over 5% too large in our tests."], "caution": "The crystal's structure or ground state is in some doubt; see the notes after the results.", "structure": {"origin_choice": 2, "cell": {"a": 3.65, "c": 8.458}, "sites": [["Mn", "4a", 0, 0.75, 0.125], ["Ga", "4b", 0, 0.25, 0.375]], "relaxed_in": "r²SCAN", "starting_structure": "a calculated one from the Alexandria database"}, "values": {"plasma_frequency_eV": 4.96, "rms_fermi_velocity_1e5_m_per_s": 6.7, "resistivity_times_mean_free_path_1e-16_ohm_m2": 16.2, "lowest_plasma_frequency_eV": 3.43, "highest_plasma_frequency_eV": 5.57, "resistivity_times_mean_free_path_along_best_axis_1e-16_ohm_m2": 13.7, "resistivity_times_mean_free_path_along_worst_axis_1e-16_ohm_m2": 25.6, "spin_polarisation_of_current_percent": 63}, "ground_state": {"method": "r²SCAN", "program": "dft", "energy_above_hull_meV_per_atom": 27, "magnetic_order": "ferromagnetic"}, "notes_on_the_results": {"notes": ["The plasma frequency is 5.57 eV in the ab plane and 3.43 along c, with a root mean square of 4.96.", "The resistivity times λ is 13.7 × 10⁻¹⁶ Ω m² in the ab plane and 25.6 along c, with a harmonic mean of 16.2.", "The mean plasma frequency is 4.48 eV for the majority spin and 2.13 eV for the minority spin, which add in squares. In these sums the two spins have 0.10 and 0.20 states per eV and atom, with root-mean-square velocities of 10.6 and 3.50 × 10⁵ m/s. With one relaxation time, the current's spin polarisation is 63%, in favour of the majority spin.", "The remaining notes are on the crystal's structure and ground state.", "The crystal lies 27 meV per atom above another structure of this formula, one from the Materials Project in space group P4/mmm."]}, "run_times": {"this_property": ["r²SCAN single point with band energies, 3 runs (4 atoms, 3,888 k-points, spin-polarised): from 10 s (bands at 153 k-points) to 12 s (bands at 330 k-points) on 16 vCPUs (AMD EPYC), summing to 33 s.", "BoltzTraP2, band interpolation and Boltzmann transport, 2 runs (4 atoms, 9 bands): 14 s (153 irreducible k-points) and 18 s (330 irreducible k-points) on 4 vCPUs (AMD EPYC).", "Together these used 11 vCPU-minutes."]}}